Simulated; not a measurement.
{"formula": "MnGaAl", "space_group": "P4_2/mmc", "property": "surface energy and work function", "of": {"face": "(1 0 1)", "terminations": ["half a plane of Mn, with 2 Al at 0.83 Å beneath it as cut", "half a plane of Mn, with 2 Ga at 0.83 Å beneath it as cut"]}, "method": {"name": "r²SCAN on a slab", "program": "dft", "known_error": "In our r²SCAN tests on four faces of Fe and Ni, work functions were 0.25 to 1.0 eV too low, and Fe's mean surface energy matched measurement; other magnets' are untested."}, "notes": ["The slab was started in the crystal's magnetic order, and no other was tried at the face.", "The surface stress is rough: in our test on one face of a metal, it went from 0.8 to 1.9 N/m with the mesh and the thickness.", "The moments are sizes, for each element's outermost atoms, however deep those lie. Each is within a sphere whose radius is about 0.4 of its atom's shortest bond, so a change in that bond at the face changes the value by that alone.", "The cut leaves half of one plane on each side, and a face that ends in a whole plane can have very different values.", "The cut breaks 20.5 Ga–Al (2.64 to 3.04 Å), 10.2 Mn–Al (2.52 Å), 10.2 Mn–Ga (2.52 Å) and 3.4 Mn–Mn (2.64 Å) bonds per nm², for the two new faces together.", "The slab's two sides differ, so its energy and stress are their means, and any pair of numbers is in the order of the terminations.", "The slab is bare and stoichiometric. A learned potential (PET-OMat) chose its cut and starting positions, from which r²SCAN relaxed it, with its middle held. A reconstruction may have been missed, and no other thickness was tried.", "The remaining notes are on the crystal's structure and ground state.", "r²SCAN can give a metal moments that are too large, or that the real one lacks, and can choose the wrong order."], "caution": "Some of these results are doubtful; see the notes after them.", "structure": {"cell": {"a": 4.305, "c": 5.275}, "sites": [["Mn", "2e", 0, 0, 0.25], ["Ga", "2c", 0, 0.5, 0], ["Al", "2d", 0, 0.5, 0.5]], "relaxed_in": "r²SCAN", "starting_structure": "a calculated one from the Alexandria database", "slab": {"atoms": 96, "thickness_A": 13.3, "surface_cell": {"a": 8.06, "b": 14.6, "gamma": 85.5}}}, "values": {"mean_surface_energy_J_per_m2": 1.59, "work_function_eV": [4.16, 4.22], "mean_tensile_surface_stress_averaged_over_directions_N_per_m": 0.3, "outer_atoms_move_out_from_slab_middle_A": [{"Mn": 0.1}, {"Mn": 0.14}], "moment_within_spheres_of_topmost_atoms_μB": [{"Mn": 3.87}, {"Mn": 4.08}], "their_moment_within_spheres_in_the_crystal_μB": [{"Mn": 2.42}, {"Mn": 2.42}]}, "ground_state": {"method": "r²SCAN", "program": "dft", "energy_above_hull_meV_per_atom": 61, "magnetic_order": "antiferromagnetic"}, "notes_on_the_results": {"notes": ["Relaxing forms new Al–Al bonds of 2.70 Å.", "It moves Al atoms by up to 2.5 Å, so the values are of a face that has rearranged, and may no longer end as it was cut.", "Another cut of this face gives 1.7 J/m², as the mean of its two sides.", "Another cut of this face gives 1.69 J/m²."]}, "run_times": {"this_property": ["The learned potential PET-OMat, first guess at the structure, which DFT may not use (12 atoms): 10 s on 4 vCPUs (AMD EPYC).", "The learned potential PET-OMat, screening and relaxations of candidate slabs, 3 runs (at most 96 atoms): from 36 s (1 face) to 2.9 min (13 faces) on 16 vCPUs, summing to 5.0 min.", "r²SCAN relaxation in a fixed cell, 7 runs (spin-polarised, cell with vacuum): from 61 s (24 atoms, 36 k-points, 5 steps) to 44 min (96 atoms, 15 k-points, 14 steps) on 16 vCPUs (Intel Xeon), summing to 57 min.", "r²SCAN single point, 11 runs (spin-polarised): from 19 s (24 atoms, 81 k-points, cell with vacuum) to 17 min (96 atoms, 28 k-points, cell with vacuum) on 16 vCPUs, summing to 29 min.", "Together these used 24 vCPU-hours.", "These runs were for 7 cuts of its faces together."]}}